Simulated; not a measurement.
{"formula": "BiCrF5", "space_group": "C2/c", "property": "altermagnetism and spin splitting", "method": {"name": "r²SCAN+U (U = 1 eV on Cr)", "program": "dft", "known_error": "Its classing of a given order agreed with a second analysis for all 137 antiferromagnets in our tests, so it is as sure as the calculated order and structure."}, "notes": ["These values belong to the calculated collinear order, which may well not be the real one, and another order would have others.", "The values leave out spin–orbit coupling.", "The remaining notes are on the crystal's structure and ground state.", "In our tests on five chlorides and bromides, the gap in r²SCAN with a U was up to 1.5 eV too narrow. We have tested no fluoride, whose gap may be several eV too narrow.", "With spin–orbit coupling a gap in r²SCAN+U is usually too narrow, so it needn't be nearer the real one than the gap without.", "r²SCAN+U can choose the wrong magnetic order, or give one to a crystal that really has none."], "caution": "Some of these results are doubtful; see the notes after them.", "values": {"is_altermagnet": false, "largest_spin_moment_within_a_sphere_μB": 3.09, "best_other_order_less_best_altermagnet_meV_per_magnetic_atom": -0.4}, "structure": {"cell": {"a": 9.121, "b": 7.379, "c": 7.493, "beta": 113.82}, "sites": [["Bi", "4e", 0, 0.4485, 0.25], ["Cr", "4a", 0, 0, 0], ["F", "4e", 0, 0.0986, 0.25], ["F", "8f", 0.0011, 0.3264, 0.945], ["F", "8f", 0.2351, 0.0117, 0.6198]], "relaxed_in": "r²SCAN+U (U = 1 eV on Cr)", "starting_structure": "a calculated one from the Alexandria database"}, "ground_state": {"method": "r²SCAN+U", "program": "dft", "energy_above_hull_meV_per_atom": 136, "magnetic_order": "antiferromagnetic"}, "notes_on_the_results": {"notes": ["In the calculated order, spins are opposed in all of the Cr–Cr pairs at 3.75 Å. The real crystal's pattern can be another.", "It isn't an altermagnet, since a translation takes one spin's atoms to the other's, which makes the two spins' bands the same at every k-point. Of the orders that were searched, the best altermagnet lies within 0.5 meV per Cr of it, which is too close to rank. That compares the best order of each sort on the structure and k-points of the search's rougher runs, and so leaves out what each gains by relaxing. The two oppose about the same shares of the near pairs of spins, so a list of orders by those shares may show them as one."]}}